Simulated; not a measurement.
{"material": "amorphous SiO₂/largely crystalline HfO₂ with an oxide layer of 50% Sn and 50% Te", "family": "dipole layers between amorphous silica and largely crystalline hafnia", "design": {"dopant": "Sn", "codopant": "Te", "share": 50}, "added_cations_1e14_per_cm2": {"Sn": 3.63, "Te": 3.63}, "method": "Learned potentials made this structure. NEP89 quenched the two films, and PET-MAD relaxed them, and then, with every mass set to 25 u, melted the middle of the stack at 5000 K, held it at 3200 K for 4.5 ps, cooled it to 1400 K in 9 ps and then to 100 K, and relaxed it. r²SCAN at 500 eV (PAW, Γ point, dipole correction) then relaxed it for up to 12 steps, towards 0.12 eV/Å. Atoms tagged 0 stayed where the potentials put them, and those tagged 2 moved as one body. The undoped stacks' and crystalline oxides' values were calculated beforehand in the DFT code, with the same PAW files. A threshold shift is the vacuum step of a blank, which is the same stack with a layer of HfO₂, less this stack's.", "check_against_measurements": "This method missed its check: for six elements, differences between mean shifts were 0.32 V off, where 0.25 was allowed and predicting no change gives 0.44. That supports a large change's direction, and not its size. The other quantities are unchecked. No measured shift was compared for Sn. No measured shift was compared for Te.", "limits": "There is no silicon channel, gate metal or fixed charge, and the layer was put at the interface by hand. The potentials have no explicit long-range electrostatics. PET-MAD's energies favour large dipoles more than r²SCAN's do, so it probably exaggerates differences between layers. The slab's free faces can set its gap. The melt's height is fixed by an assumed volume for each oxide, which the added thickness mostly repeats.", "note": "This is one small glass. Its step scatters from glass to glass by 0.6 to 1.2 V, depending on the layer, so only the mean of many is a prediction. A state's shares are as the DFT code divides it among the atoms, and another division would give other shares.", "zero_of_the_shifts": "The blank only adds HfO₂ to HfO₂, which should shift nothing, yet its vacuum step lies 0.26 ± 0.05 V from that of the stack with no layer, for an unknown cause. So the zero of these shifts is unsure by about that much, and those from the blank were mostly more negative than the measured ones.", "threshold_shift_of_all_cells_V": {"mean": -0.39, "standard_error": 0.078, "cells": 126, "mean_from_the_stack_with_no_layer": -0.134}, "r2SCAN": {"vacuum_step_hafnia_less_silica_eV": 0.916, "slab_gap_eV": 2.797, "highest_filled_state_shares": {"O": 0.94, "Si": 0.0, "Hf": 0.02, "Sn": 0.01, "Te": 0.03}, "lowest_empty_state_shares": {"O": 0.58, "Si": 0.3, "Hf": 0.0, "Sn": 0.0, "Te": 0.12}, "threshold_shift_V": -2.524, "largest_force_left_eV_per_angstrom": 0.091, "dopants": {"Sn": {"effective_coordination_number": 5.69, "oxygen_bond_angstrom": 2.064, "share_of_its_oxygens_on_Si": 0.05, "share_of_its_oxygens_on_Hf": 0.76}, "Te": {"effective_coordination_number": 3.07, "oxygen_bond_angstrom": 1.893, "share_of_its_oxygens_on_Si": 0.31, "share_of_its_oxygens_on_Hf": 0.38}}, "Si_O_Si_bridges": 43, "oxygens_on_one_Si": 10, "O_O_bonds": 0}, "structure_from_the_learned_potentials": {"cell_angstrom": [10.5, 10.5, 30.0], "elements": "O O O Si O Si O Si O O O Si Si O Si O Si O O Si O O O Si Si O O O Si Si O Si O Si O Si O Si O Si O O Si O Si O O O O Si O O O O O O O O O O Si O Si O Si O O O O O Si O Hf Hf O Hf O O O O O O Hf O Hf Hf O Hf O Hf O O O O O Hf Hf Hf O O Hf O Hf O O O O Hf Hf O O O Hf O O O Hf O O Hf O O O Hf O O O O O O Hf O Hf O O O Hf O O Hf O O Hf O O Sn Sn O O O Te O Te O O O Sn O O O O O Te O Sn Te O O", "tags": "111010011010001111101001000000111001010101100100101101010011110010001110222112122122121111221112111212121121212122121122212221212111212212121221111111111111111111111111", "positions_angstrom": [[2.638, 5.925, 10.136], [4.207, 1.933, 10.923], [4.592, 10.28, 9.766], [3.048, 6.274, 8.64], [6.547, 6.5, 11.055], [3.704, 4.766, 6.175], [3.866, 1.414, 7.686], [3.639, 0.419, 10.939], [6.334, 1.704, 15.528], [5.513, 8.206, 5.56], [7.769, 4.956, 12.727], [8.765, 9.824, 6.493], [5.03, 0.634, 8.502], [2.208, 0.648, 5.737], [6.048, 0.184, 15.846], [3.744, 1.988, 15.737], [5.558, 8.112, 8.648], [8.456, 8.288, 11.47], [8.534, 1.569, 9.968], [8.962, 6.721, 6.684], [7.35, 4.003, 15.207], [8.94, 5.704, 7.964], [10.147, 10.12, 5.649], [4.674, 9.238, 13.285], [7.987, 1.631, 8.48], [7.657, 6.452, 5.714], [0.04, 3.918, 9.121], [5.44, 9.821, 7.611], [5.764, 9.775, 6.004], [8.961, 4.293, 8.761], [3.843, 10.302, 12.387], [6.884, 8.055, 11.259], [0.731, 1.518, 9.147], [3.611, 1.467, 6.085], [2.461, 5.691, 5.572], [8.379, 3.968, 13.921], [8.666, 0.412, 7.683], [8.532, 1.746, 11.725], [1.766, 6.825, 7.819], [0.958, 10.429, 9.294], [6.324, 6.992, 7.758], [8.191, 4.597, 10.132], [5.513, 2.597, 11.73], [6.371, 1.542, 8.553], [6.106, 6.777, 6.152], [9.065, 0.23, 12.159], [8.414, 3.063, 7.831], [5.112, 5.533, 5.749], [2.206, 10.445, 10.354], [1.471, 6.856, 6.21], [6.515, 8.665, 9.769], [10.298, 9.584, 10.042], [4.819, 0.511, 5.409], [9.159, 0.809, 20.115], [8.879, 8.308, 7.089], [5.85, 4.01, 10.974], [3.632, 4.993, 7.796], [3.628, 3.132, 5.763], [5.215, 9.915, 14.627], [10.065, 2.551, 11.459], [9.648, 9.394, 11.532], [5.373, 4.439, 16.926], [1.202, 9.896, 6.155], [1.726, 8.403, 5.676], [7.093, 4.99, 11.267], [1.096, 9.805, 7.76], [4.09, 7.516, 8.839], [7.354, 10.024, 5.676], [6.806, 1.638, 11.65], [1.873, 3.404, 10.835], [0.477, 2.751, 10.172], [10.402, 6.494, 5.942], [4.153, 9.338, 24.157], [9.41, 9.333, 24.169], [5.299, 0.585, 24.591], [3.194, 9.492, 20.421], [4.46, 6.064, 18.97], [0.373, 2.333, 22.773], [10.422, 7.421, 17.341], [5.625, 5.837, 22.772], [5.296, 4.088, 24.587], [6.83, 0.508, 20.951], [4.149, 5.834, 24.157], [8.155, 2.333, 22.586], [3.386, 5.091, 17.303], [1.49, 0.585, 23.055], [1.968, 5.761, 18.915], [8.964, 8.962, 16.963], [2.026, 7.57, 20.89], [0.392, 4.244, 18.954], [0.376, 9.334, 22.774], [8.151, 5.836, 22.586], [1.683, 0.563, 20.971], [1.156, 6.834, 14.464], [4.138, 3.891, 20.712], [1.485, 7.584, 23.051], [5.184, 3.337, 15.111], [0.382, 0.348, 19.261], [5.101, 0.132, 17.221], [2.859, 0.59, 24.53], [7.322, 4.277, 17.332], [0.052, 7.579, 24.585], [3.237, 5.602, 20.524], [5.295, 7.585, 24.588], [7.239, 7.534, 20.871], [1.048, 2.284, 19.061], [8.114, 0.585, 24.548], [8.246, 5.584, 20.493], [4.15, 2.334, 24.159], [3.837, 0.768, 19.639], [2.898, 5.831, 22.568], [9.381, 4.528, 17.473], [1.487, 4.083, 23.052], [2.904, 9.346, 22.57], [3.107, 6.807, 16.398], [5.63, 9.338, 22.778], [7.762, 2.331, 20.314], [6.94, 4.096, 21.02], [2.856, 4.086, 24.526], [9.407, 2.33, 24.169], [0.37, 5.832, 22.769], [5.684, 7.578, 16.795], [8.11, 7.585, 24.543], [6.741, 4.085, 23.068], [0.052, 4.082, 24.587], [3.458, 2.953, 18.291], [2.903, 2.332, 22.569], [1.607, 4.151, 20.852], [2.856, 7.587, 24.52], [7.245, 2.698, 18.46], [2.857, 2.43, 20.342], [9.754, 4.645, 14.465], [9.405, 5.831, 24.168], [7.383, 9.786, 16.034], [8.109, 4.084, 24.542], [8.159, 9.342, 22.587], [10.35, 5.648, 16.087], [0.057, 0.582, 24.59], [10.012, 8.952, 19.968], [6.745, 0.586, 23.072], [9.268, 3.74, 20.113], [5.63, 2.335, 22.779], [6.74, 7.586, 23.069], [4.792, 8.547, 19.918], [5.945, 8.718, 12.377], [0.787, 7.55, 19.205], [5.983, 7.434, 18.803], [0.357, 8.714, 12.432], [9.678, 8.733, 14.979], [3.032, 5.295, 12.694], [6.641, 7.3, 15.209], [7.597, 8.79, 18.576], [1.621, 5.16, 11.552], [5.053, 2.976, 13.198], [10.079, 6.072, 19.835], [7.236, 5.807, 18.75], [8.096, 9.456, 20.45], [1.866, 9.289, 18.895], [3.608, 8.066, 13.588], [10.085, 10.42, 17.475], [3.397, 4.456, 15.276], [1.281, 4.597, 16.952], [0.893, 8.71, 14.285], [8.466, 2.524, 13.233], [3.39, 6.287, 14.499], [3.468, 1.196, 17.402], [8.156, 6.575, 16.13], [5.472, 5.94, 14.506]]}, "structure_after_r2SCAN": {"cell_angstrom": [10.5, 10.5, 30.0], "elements": "O O O Si O Si O Si O O O Si Si O Si O Si O O Si O O O Si Si O O O Si Si O Si O Si O Si O Si O Si O O Si O Si O O O O Si O O O O O O O O O O Si O Si O Si O O O O O Si O Hf Hf O Hf O O O O O O Hf O Hf Hf O Hf O Hf O O O O O Hf Hf Hf O O Hf O Hf O O O O Hf Hf O O O Hf O O O Hf O O Hf O O O Hf O O O O O O Hf O Hf O O O Hf O O Hf O O Hf O O Sn Sn O O O Te O Te O O O Sn O O O O O Te O Sn Te O O", "tags": "111010011010001111101001000000111001010101100100101101010011110010001110222112122122121111221112111212121121212122121122212221212111212212121221111111111111111111111111", "positions_angstrom": [[2.624, 5.903, 10.127], [4.194, 1.776, 10.865], [4.593, 10.174, 9.706], [3.048, 6.274, 8.64], [6.52, 6.363, 11.02], [3.704, 4.766, 6.175], [3.866, 1.414, 7.686], [3.648, 0.254, 10.925], [6.328, 1.355, 15.437], [5.513, 8.206, 5.56], [7.676, 4.745, 12.714], [8.765, 9.824, 6.493], [5.03, 0.634, 8.502], [2.208, 0.648, 5.737], [6.04, -0.15, 15.83], [3.7, 1.58, 15.656], [5.559, 8.107, 8.673], [8.478, 8.111, 11.455], [8.552, 1.524, 9.944], [8.962, 6.721, 6.684], [7.276, 3.703, 15.161], [8.94, 5.704, 7.964], [10.147, 10.12, 5.649], [4.642, 8.974, 13.263], [7.987, 1.631, 8.48], [7.657, 6.452, 5.714], [0.04, 3.918, 9.121], [5.44, 9.821, 7.611], [5.764, 9.775, 6.004], [8.961, 4.293, 8.761], [3.874, 10.086, 12.347], [6.901, 7.904, 11.256], [0.713, 1.455, 9.182], [3.611, 1.467, 6.085], [2.461, 5.691, 5.572], [8.296, 3.732, 13.886], [8.666, 0.412, 7.683], [8.523, 1.595, 11.686], [1.766, 6.825, 7.819], [0.943, 10.363, 9.312], [6.324, 6.992, 7.758], [8.183, 4.542, 10.126], [5.511, 2.433, 11.656], [6.371, 1.542, 8.553], [6.106, 6.777, 6.152], [9.076, 0.083, 12.08], [8.414, 3.063, 7.831], [5.112, 5.533, 5.749], [2.207, 10.328, 10.338], [1.471, 6.856, 6.21], [6.552, 8.587, 9.79], [10.31, 9.451, 10.019], [4.819, 0.511, 5.409], [9.126, 0.31, 20.028], [8.879, 8.308, 7.089], [5.833, 3.848, 10.893], [3.632, 4.993, 7.796], [3.628, 3.132, 5.763], [5.164, 9.566, 14.648], [10.035, 2.491, 11.452], [9.668, 9.224, 11.516], [5.301, 3.987, 16.872], [1.202, 9.896, 6.155], [1.726, 8.403, 5.676], [7.044, 4.849, 11.245], [1.096, 9.805, 7.76], [4.09, 7.516, 8.839], [7.354, 10.024, 5.676], [6.79, 1.462, 11.544], [1.859, 3.348, 10.805], [0.45, 2.715, 10.169], [10.402, 6.494, 5.942], [4.146, 8.823, 24.097], [9.402, 8.818, 24.109], [5.292, 0.07, 24.531], [3.145, 8.999, 20.362], [4.408, 5.612, 18.903], [0.366, 1.818, 22.712], [10.396, 6.975, 17.291], [5.618, 5.322, 22.712], [5.288, 3.572, 24.526], [6.804, -0.002, 20.881], [4.142, 5.319, 24.096], [8.148, 1.818, 22.526], [3.316, 4.684, 17.238], [1.483, 0.07, 22.994], [1.931, 5.266, 18.86], [8.914, 8.508, 16.921], [2.004, 7.07, 20.826], [0.353, 3.74, 18.882], [0.369, 8.82, 22.714], [8.143, 5.321, 22.525], [1.659, 0.063, 20.905], [1.162, 6.513, 14.308], [4.11, 3.39, 20.636], [1.478, 7.068, 22.99], [5.101, 2.953, 15.063], [0.354, -0.144, 19.192], [5.117, -0.166, 17.207], [2.852, 0.074, 24.47], [7.26, 3.811, 17.295], [0.045, 7.064, 24.524], [3.208, 5.096, 20.474], [5.288, 7.07, 24.528], [7.203, 7.028, 20.8], [1.007, 1.786, 18.99], [8.106, 0.07, 24.488], [8.212, 5.073, 20.442], [4.143, 1.819, 24.099], [3.752, 0.276, 19.509], [2.891, 5.316, 22.508], [9.316, 4.097, 17.392], [1.48, 3.568, 22.992], [2.897, 8.831, 22.509], [3.021, 6.43, 16.365], [5.623, 8.823, 22.717], [7.725, 1.833, 20.244], [6.912, 3.59, 20.954], [2.849, 3.571, 24.465], [9.4, 1.815, 24.109], [0.363, 5.317, 22.709], [5.642, 7.163, 16.772], [8.103, 7.07, 24.482], [6.734, 3.57, 23.008], [0.045, 3.567, 24.527], [3.401, 2.49, 18.203], [2.896, 1.818, 22.508], [1.584, 3.651, 20.769], [2.849, 7.072, 24.46], [7.203, 2.22, 18.392], [2.824, 1.934, 20.288], [9.691, 4.373, 14.382], [9.398, 5.316, 24.108], [7.355, 9.422, 16.02], [8.102, 3.569, 24.482], [8.152, 8.828, 22.526], [10.292, 5.24, 16.071], [0.05, 0.067, 24.529], [9.977, 8.46, 19.91], [6.738, 0.071, 23.012], [9.227, 3.238, 20.026], [5.622, 1.82, 22.718], [6.733, 7.071, 23.009], [4.761, 8.079, 19.874], [5.95, 8.522, 12.377], [0.75, 7.052, 19.162], [5.949, 6.964, 18.771], [0.365, 8.55, 12.425], [9.635, 8.277, 14.923], [3.093, 5.075, 12.613], [6.602, 6.971, 15.187], [7.566, 8.305, 18.526], [1.64, 5.086, 11.538], [5.051, 2.772, 13.121], [10.045, 5.57, 19.775], [7.183, 5.321, 18.702], [8.071, 8.959, 20.402], [1.825, 8.784, 18.832], [3.579, 7.789, 13.515], [10.079, 9.936, 17.397], [3.344, 4.118, 15.179], [1.221, 4.151, 16.88], [0.852, 8.377, 14.285], [8.396, 2.297, 13.193], [3.376, 5.99, 14.464], [3.416, 0.762, 17.319], [8.109, 6.239, 16.094], [5.429, 5.652, 14.459]]}, "run_times": ["melt and quench of 2 cells with the learned potential PET-MAD, 64 runs (168 atoms): 2,907 to 5,144 s each on 4 vCPUs (AMD EPYC).", "r²SCAN relaxation, 128 runs (168 atoms): 144 to 926 s each on 16 vCPUs (AMD EPYC, Intel Xeon).", "HSE06 single point, 4 runs (168 atoms): 432 to 620 s each on 16 vCPUs (AMD EPYC)."]}